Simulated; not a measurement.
{"formula": "CuAgSn4", "space_group": "C2/c", "property": "plasma frequency and Fermi velocity", "method": {"name": "r²SCAN", "program": "The DFT code and BoltzTraP2 26.3.1", "known_error": "In our tests on 28 metals, its plasma frequencies missed the measured ones by 13% in the median and were mostly too high, most of all in the magnets Fe and FeSn, at 1.7 and 2.6 times the measured."}, "notes": ["BoltzTraP2 interpolated the bands from 12926 irreducible k-points. The sums over the Fermi surface are at 300 K, without spin–orbit coupling. The plasma frequency is Drude's, unscreened. All electrons are taken to have one mean free path λ, which isn't calculated. Correlations that make electrons heavier are left out.", "The remaining notes are on the crystal's structure and ground state.", "r²SCAN puts grey tin, the reference for Sn, about 0.1 eV per atom too far below white tin, the metal (against the real difference in Mehl et al., arXiv:2010.07168). So a metal's formation energy can be about 0.1 eV too high for each Sn atom, as our fit to measured intermetallics also finds, with a wide scatter. That changes its energy above the hull only where elemental Sn is a competing phase."], "caution": "The crystal's structure or ground state is in some doubt; see the notes after the results.", "values": {"plasma_frequency_eV": 5.15, "rms_fermi_velocity_1e5_m_per_s": 7.86, "resistivity_times_mean_free_path_1e-16_ohm_m2": 15.8, "lowest_plasma_frequency_eV": 3.94, "highest_plasma_frequency_eV": 6.44, "resistivity_times_mean_free_path_along_best_axis_1e-16_ohm_m2": 10.6, "resistivity_times_mean_free_path_along_worst_axis_1e-16_ohm_m2": 24.9}, "structure": {"cell": {"a": 8.655, "b": 15.46, "c": 5.221, "beta": 125.11}, "sites": [["Cu", "4e", 0, 0.0084, 0.25], ["Ag", "4e", 0, 0.3006, 0.25], ["Sn", "8f", 0.1384, 0.152, 0.643], ["Sn", "8f", 0.1806, 0.4341, 0.7062]], "relaxed_in": "r²SCAN", "starting_structure": "a calculated one from the Alexandria database"}, "ground_state": {"method": "r²SCAN", "program": "dft", "energy_above_hull_meV_per_atom": 165, "magnetic_order": "none"}, "notes_on_the_results": {"notes": ["The plasma frequency is 6.44 eV at 3° from c, 4.77 at 3° from the normal to the bc plane and 3.94 along b, with a root mean square of 5.15. On their own k-mesh, these sums have 0.39 states per eV and atom at the Fermi level.", "The resistivity times λ is 10.6 × 10⁻¹⁶ Ω m² at 5° from c, 17.9 at 5° from the normal to the bc plane and 24.9 along b, with a harmonic mean of 15.8.", "The remaining notes are on the crystal's structure and ground state.", "The crystal's relaxation moved far from the starting structure."]}, "run_times": {"this_property": ["r²SCAN single point with band energies, 25 runs (12 atoms, 200 k-points): from 23 s (bands at 82 k-points) to 3.9 min (bands at 1,176 k-points) on 16 vCPUs, summing to 27 min.", "BoltzTraP2, band interpolation and Boltzmann transport, 4 runs (12 atoms): from 4 s (6 bands, 82 irreducible k-points) to 28 s (7 bands, 1,629 irreducible k-points) on 4 vCPUs (AMD EPYC), summing to 54 s.", "BoltzTraP2, band interpolation and Boltzmann transport, 2 runs (12 atoms, 7 bands): 53 s (4,575 irreducible k-points) and 7.7 min (12,926 irreducible k-points) on 32 vCPUs.", "Together these used 12 vCPU-hours."]}}